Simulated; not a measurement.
{"formula": "K2NpPuTe4", "space_group": "P2/m", "property": "relaxed structure and formation energy", "method": {"name": "r²SCAN+rVV10", "program": "dft", "known_error": "On compounds of Pa to Cm in our tests, with or without rVV10, it missed over 50 measured formation enthalpies by 0.07 to 0.08 eV per atom and 147 volumes by 2.2% on average."}, "notes": ["A learned potential took the relaxation's first steps, and DFT finished it. No distortion of lower symmetry was looked for, except any that an order of spins or orbitals brings, so the crystal may be unstable against one.", "The hull is built from a list of measured and predicted phases of these elements, in the same method. Most of those were relaxed by a learned potential and then loosely by DFT, which in a few left the potential's cell as it was.", "In our tests the cohesive energies of Th to Cm missed by up to 1 eV per atom.", "The density takes Pu's mass number as 244.", "A label such as K1 counts that element's sites, in the structure's order.", "The formation energy is relative to bcc K, α-Np, distorted δ-Pu (not its usual form, antiferromagnetic in r²SCAN+rVV10, unlike the real metal) and trigonal Te.", "Our list of phases has no other structure of this formula, so none was compared.", "A partly filled 5f shell has several states in r²SCAN, and a calculation can end in one that is up to 0.1 eV per atom above the lowest, with another gap and another ranking of the magnetic orders.", "The moments on neptunium and plutonium are the spins alone, without the orbital moment, which opposes the spin and is usually as large or larger. The real moments on neptunium and plutonium, and their order, may be quite different, or they may vanish. With five 5f electrons plutonium's real moment is about 1 μB at most, and with six it is zero, so a larger spin here doesn't mean a larger real moment.", "Neptunium and plutonium have no stable isotopes, so this crystal is radioactive.", "r²SCAN+rVV10 can choose the wrong magnetic order, or give one to a crystal that really has none."], "caution": "Some of these results are doubtful; see the notes after them.", "structure": {"cell": {"a": 7.861, "b": 4.53, "c": 8.352, "beta": 89.93}, "sites": [["K", "1a", 0, 0, 0], ["K", "1e", 0.5, 0.5, 0], ["Np", "1c", 0, 0, 0.5], ["Pu", "1h", 0.5, 0.5, 0.5], ["Te", "2m", 0.3336, 0, 0.7128], ["Te", "2n", 0.1666, 0.5, 0.2859]], "relaxed_in": "r²SCAN+rVV10", "before_relaxation": {"source": "a calculated one from the Alexandria database", "space_group": "P2/m", "cell": {"a": 7.832, "b": 4.524, "c": 8.443, "beta": 90.08}, "sites": [["K", "1a", 0, 0, 0], ["K", "1e", 0.5, 0.5, 0], ["Np", "1c", 0, 0, 0.5], ["Pu", "1h", 0.5, 0.5, 0.5], ["Te", "2m", 0.3311, 0, 0.7078], ["Te", "2n", 0.1639, 0.5, 0.2928]]}}, "values": {"formation_energy_eV_per_atom": -1.418, "energy_above_hull_meV_per_atom": 32, "cohesive_energy_eV_per_atom": 3.98, "band_gap_eV": 0.5, "gap_is_direct": false, "least_direct_gap_eV": 0.8, "density_g_per_cm3": 5.97, "volume_Å3_per_atom": 37.18, "magnetic_order": "ferromagnetic", "kind_of_order_is_decided_in_this_method": false, "net_moment_μB_per_formula_unit": 9.0, "dimensions_of_bonding": 3, "is_polar": false, "nearest_neighbours_Å": {"Pu–Te": 3.16, "Np–Te": 3.17, "K–Te": 3.54}, "neighbours": {"K1": "6 Te (4 at 3.54 and 2 at 3.55 Å) [KTe₆ octahedron, angles 79 to 101°]", "K2": "6 Te (2 at 3.54 and 4 at 3.55 Å) [KTe₆ octahedron, angles 79 to 101°]", "Np": "6 Te at 3.17 Å [NpTe₆ octahedron]", "Pu": "6 Te (4 at 3.16 and 2 at 3.17 Å) [PuTe₆ octahedron]", "Te1": "2 Pu at 3.16 Å, 1 Np at 3.17 Å and 3 K at 3.55 Å", "Te2": "2 Np at 3.17 Å, 1 Pu at 3.17 Å and 3 K at 3.54 Å"}, "lowest_mixture_of_other_formulas": [{"formula": "K3Np2PuTe6", "space_group": "C2/m", "share_of_atoms": 0.5, "formation_energy_eV_per_atom": -1.446, "structure_is_from": "Alexandria"}, {"formula": "K3NpPu2Te6", "space_group": "C2/m", "share_of_atoms": 0.5, "formation_energy_eV_per_atom": -1.453, "structure_is_from": "Alexandria"}], "energy_above_that_mixture_meV_per_atom": 32}, "notes_on_the_results": {"notes": ["Through its 6 Te, Np shares edges with 2 Np and 4 Pu. Through its 6 Te, Pu shares edges with 4 Np and 2 Pu. That count leaves out K.", "The magnetic order is undecided, since the lowest states are too close to rank with confidence.", "The magnetic order is in doubt, since the runs that ranked the orders may have filled the orbitals differently.", "The band gap is indirect, from Γ to the zone-boundary point k = (0, 0.5, 0). Both edges of the gap belong to the majority spin. The least direct gap within one spin lies at the zone-boundary point k = (0, 0.5, 0). Spin–orbit coupling, which is left out, splits the 5f bands of neptunium and plutonium, and may change the band gap markedly. Here k is in the reciprocal axes of the conventional cell.", "Its bands and formation energy have no values with spin–orbit coupling, since the further runs for that didn't find the crystal's gap again, even without the coupling. In r²SCAN+rVV10 their gaps are 0.22 eV with it and 0.17 eV without it, on their own k-mesh.", "In r²SCAN+rVV10, a gap as narrow as this crystal's is often half the real one, or less."]}, "run_times": {"relaxation_and_ground_state": ["The learned potential PET-OMat, first guess at the structure, which DFT may not use (8 atoms): 5 s on 4 vCPUs (AMD EPYC).", "r²SCAN+rVV10 single point, 6 runs (8 atoms, spin-polarised): from 1.8 min to 26 min (both of those: 72 k-points, light settings) on 4 vCPUs (Intel Xeon), summing to 61 min.", "r²SCAN+rVV10 single point, 13 runs (spin-polarised): from 46 s (8 atoms, 96 k-points, light settings) to 23 min (16 atoms, 72 k-points) on 16 vCPUs (Intel Xeon), summing to 76 min.", "r²SCAN+rVV10 single point (32 atoms, 32 k-points, spin-polarised): 73 min on 32 vCPUs (Intel Xeon).", "r²SCAN+rVV10 relaxation, with its SCF unconverged, 4 runs (spin-polarised): from 72 s (8 atoms, 60 k-points) to 16 min (32 atoms, 24 k-points) on 16 vCPUs (Intel Xeon), summing to 28 min.", "r²SCAN+rVV10 relaxation, 3 runs (spin-polarised): from 7.0 min (8 atoms, 128 k-points, 2 steps) to 17 min (32 atoms, 32 k-points, 2 steps) on 16 vCPUs (Intel Xeon), summing to 32 min.", "r²SCAN+rVV10 relaxation, 4 runs (spin-polarised): from 17 min (16 atoms, 72 k-points, 5 steps) to 81 min (32 atoms, 32 k-points, 4 steps) on 32 vCPUs (Intel Xeon), summing to 2.8 h.", "r²SCAN+rVV10 single point, with its SCF unconverged (16 atoms, 30 k-points, spin-polarised, light settings): 2.5 min on 16 vCPUs (Intel Xeon).", "r²SCAN+rVV10 single point with band energies, 4 runs (8 atoms, spin-polarised): from 3.9 min (128 k-points, bands at 15 k-points) to 10 min (128 k-points, bands at 138 k-points) on 16 vCPUs (Intel Xeon), summing to 24 min.", "r²SCAN+rVV10+SOC single point with band energies, 2 runs (8 atoms, 48 k-points): 9.8 min (bands at 15 k-points) and 28 min (with a search for the band edges over many further k-points) on 16 vCPUs.", "Together these used 186 vCPU-hours."]}}